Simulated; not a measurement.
{"step": "Al(C2H5)F2* → AlF2* + C2H5*", "face": "Al₃Ta(110)", "about": "Part of a network of reactions for the thermal atomic layer deposition of Al3Ta on itself. The slab was cut from the crystal at rev-vdW-DF2's lattice (a = 3.846, c = 8.550 Å), and is 8.1 Å thick, with its lowest 57% of atoms held and Al outermost. In rev-vdW-DF2 it had the lowest surface energy of 23 endings of 9 low-index faces that aren't polar, each in its smallest cell, at chemical potentials midway between those of the film's equilibria with its two neighbouring solids. In rev-vdW-DF2's tests of this slab with Cl, CO and an adatom, a finer k-mesh than the energies' moved an energy of adsorption by up to 0.01 eV (0.7%), a wider cell (where the site was the same) by 0.01 eV (0.6%), and more held layers by 0.04 eV (2.3%), where the percentages are of those energies' mean size.", "method": "Plane-wave PAW DFT in our DFT code. rev-vdW-DF2 made the structures and vibrations, from starts that learned potentials proposed, and r²SCAN+rVV10, optB88-vdW and RPBE are single points on those structures. optB88-vdW is close kin to rev-vdW-DF2, so their agreement shows little, and RPBE has no dispersion, so it binds large fragments too weakly. A star marks what is adsorbed. Each fragment is alone in its cell on a clean face, where a film that grows is crowded and rough. Energies are electronic, with no zero-point energy unless they say so. The slab is Al66Ta18, with its lowest 48 atoms held, in a cell of 1.40 nm² by 25 Å, with a dipole correction. Its k-mesh is 2×2 shifted for structures and 3×3 for energies, which are extrapolated from a Gaussian smearing of 0.2 eV. Each energy had a search for lower electronic states. rev-vdW-DF2's also tested for a magnet, and the other methods have spin only where it found one. Wavenumbers are with the slab held still, so by the reduced mass the stretch of a bond to one of its atoms is too low, by up to about half where that atom is much the lighter. Reactants and products are each at their lowest found, and apart, from runs that aren't among those timed here. Free molecules and solids were relaxed in rev-vdW-DF2 too, in cells and meshes of their own, and each method has one cutoff for them and the slab. Atoms count as bonded within 1.22 times the sum of their covalent radii plus 0.1 Å, and hollows of different stacking aren't told apart.", "search": "The learned potential PET-MAD began 18 scans and 40 guesses with the bonds half made, and refined the lowest, which it also tried at 24 other places. Another learned potential climbed from 32 copies of the lowest tops. DFT tried 2 of the lowest paths, and a lower one may exist. Moves between sites and conformers are taken to be faster than the step. One calculator jumped between all these structures, which is the likely cause of any warning on its trajectory's energy.", "known_errors": ["Against 15 barriers of small molecules on Ru, Rh, Ir and NiAl, derived from measurements (three are those of functionals that match molecular beams, one of them RPBE), the mean absolute error was 0.41 eV (46% of the mean size) in rev-vdW-DF2, 0.50 (55%) in r²SCAN+rVV10, 0.35 (39%) in optB88-vdW and 0.16 (18%) in RPBE. On average rev-vdW-DF2 put the 7 from the gas 0.56 eV (77%) too low, the 5 splittings on the surface 0.29 eV (31%) too low and the 3 recombinations 0.28 eV (22%) too high. In rev-vdW-DF2, 29 differences between them of over 0.2 eV (0.87 on average) were 58% off, and 86% had the right sign. So rev-vdW-DF2 missed our pass mark (0.2 eV and 25%, with differences under 50% off and 85% right in sign). RPBE met it. Trends between faces are barely tested. No measured case had a halogen, a precursor or a large ligand, or was on Mo or a silicide.", "In all 26 whole reactions that were checked against tabulated enthalpies (of metal halides, carbonyls and RuO₄), all four methods put the way from the gaseous precursor to the film too far uphill, by a mean 1.6 to 1.9 eV a molecule (47% to 57% of the mean size). Their spread doesn't show this error, and how it's shared among the steps is unknown.", "A random 162 steps were searched again on PET-MAD alone, about three times as hard and from another seed. In rev-vdW-DF2 its top was over 0.1 eV lower (about 14% of a typical barrier) in 24, and that much higher in 11. Only 10 of the lower ones were converged saddles that lead to the products, and those were at most 0.5 eV lower.", "As a test of the program alone, VASP made r²SCAN+rVV10 single points on the same structures for 1099 steps of smaller fragments without spin. Its barriers differed from our DFT code's by a mean 0.004 eV (0.6% of their mean size), and by at most 0.03."], "outcome": "The top is a saddle that was converged on DFT's forces, with a negative curvature along its mode. DFT relaxations from its two sides gave the structures before and after it. Those could stop at 0.05 eV/Å, so either may be a shelf and no true minimum.", "top_above_the_reactants_eV": {"rev-vdW-DF2": 0.88, "r²SCAN+rVV10": 0.98, "optB88-vdW": 0.91, "RPBE": 0.91, "range": "0.10 eV, 11% of their mean size (0.10 eV without RPBE)"}, "top_above_the_free_molecule_eV": {"rev-vdW-DF2": -1.28, "r²SCAN+rVV10": -1.47, "optB88-vdW": -1.28, "RPBE": -0.45, "range": "1.02 eV, 91% of their mean size (0.19 eV without RPBE)", "signs": "agree"}, "reaction_energy_eV": {"rev-vdW-DF2": 0.8, "r²SCAN+rVV10": 0.94, "optB88-vdW": 0.82, "RPBE": 0.68, "range": "0.26 eV, 32% of their mean size (0.14 eV without RPBE)", "signs": "agree"}, "rates": {"about": "By transition-state theory, at kT/h over the highest in free energy of the top and the two sides, with no tunnelling, diffusion or count of equivalent paths. Where two fragments meet, a constant is per site, and is to be multiplied by both coverages. The adsorbate's atoms vibrate harmonically on a rigid slab, with imaginary modes and those under 50 cm⁻¹ raised to that, which understates the entropy of what is loosely bound.", "°C": [200, 300, 400], "forward": {"rev-vdW-DF2_zero_point_change_to_the_top_eV": -0.03, "rev-vdW-DF2_prefactor_over_the_top_at_300_°C_per_s": "5.7e+12", "log10_rate_constant_per_s": {"rev-vdW-DF2": [3.6, 5.2, 6.4], "r²SCAN+rVV10": [2.5, 4.3, 5.6], "optB88-vdW": [3.3, 5.0, 6.1], "RPBE": [3.3, 5.0, 6.2], "range": [1.1, 0.9, 0.8], "range_without_RPBE": [1.1, 0.9, 0.8]}}, "backward": {"rev-vdW-DF2_zero_point_change_to_the_top_eV": -0.01, "rev-vdW-DF2_prefactor_over_the_top_at_300_°C_per_s": "7.0e+11", "log10_rate_constant_per_s": {"rev-vdW-DF2": [11.1, 11.2, 11.3], "r²SCAN+rVV10": [11.5, 11.5, 11.6], "optB88-vdW": [11.0, 11.1, 11.2], "RPBE": [9.4, 9.9, 10.2], "range": [2.1, 1.6, 1.4], "range_without_RPBE": [0.5, 0.4, 0.4]}}, "from_the_gas": {"about": "Of an ideal gas that is trapped at every collision, and then either leaves or takes this step, on 15 sites a nm².", "collisions_per_site_and_s_at_10_Pa": [8300.0, 7600.0, 7000.0], "log10_chance_per_collision": {"rev-vdW-DF2": [0.0, 0.0, 0.0], "r²SCAN+rVV10": [0.0, 0.0, 0.0], "optB88-vdW": [0.0, 0.0, 0.0], "RPBE": [-1.1, -1.7, -2.2], "range": [1.1, 1.7, 2.2], "range_without_RPBE": [0.0, 0.0, 0.0]}}}, "in_rev-vdW-DF2": {"apart": {"Al(C2H5)F2*": "Al to 4 Al and 1 Ta; F to 1 Al (×2)", "AlF2*": "Al to 4 Al and 1 Ta; F to 1 Al", "C2H5*": "C to 1 Al"}, "along_the_path": {"before": {"eV_against_the_top_on_the_structures_mesh": -0.39, "parting_Al1–C2_Å": 2.27, "bonded": "Al to 2 Al and 1 Ta; C to 1 Al; F to 1 Al"}, "top": {"eV_against_the_top_on_the_structures_mesh": 0.0, "parting_Al1–C2_Å": 3.1, "bonded": "Al to 3 Al and 1 Ta; C to 1 Al; F to 1 Al (×2)"}, "after": {"eV_against_the_top_on_the_structures_mesh": -0.12, "parting_Al1–C2_Å": 3.43, "bonded": "Al to 4 Al and 1 Ta; C to 1 Al; F to 1 Al"}}, "at_the_top": {"bonds_to_the_slab_Å": {"Al1–Ta(s)": [2.59], "Al1–Al(s)": [2.7, 2.71, 3.08], "C2–Al(s)": [2.04], "F9–Al(s)": [2.04], "F10–Al(s)": [2.4]}, "own_bonds_Å": {"C2–C5": 1.53, "Al1–F9": 1.79, "Al1–F10": 1.72}, "bader_charge_e": -1.18, "bader_charges_e": {"Al1": 1.42, "C2": -0.6, "C5": 0.03, "F9": -0.96, "F10": -0.91}, "work_function_eV": {"clean": 4.01, "with_it": 4.14}, "d_band_centre_of_the_bonded_atoms_when_clean_eV": 0.47, "largest_move_of_a_slab_atom_Å": 0.27, "wavenumbers_cm-1": "58i 55 61 104 117 158 168 197 206 223 245 289 421 558 582 684 863 923 976 1153 1189 1355 1370 1434 1448 2798 2894 2911 2965 2983", "structure_Å": "Al1 0.00 0.00 1.30; C2 -2.09 2.06 2.31; H3 -3.16 1.93 2.54; H4 -1.61 1.16 2.75; C5 -1.56 3.31 3.02; H6 -1.73 3.28 4.11; H7 -0.47 3.44 2.86; H8 -2.05 4.22 2.63; F9 0.60 -1.54 1.97; F10 0.85 1.22 2.17; Ta(s) -0.56 -0.02 -1.23; Al(s) 0.84 -2.26 0.08; Al(s) -1.96 2.15 0.27; Al(s) 0.85 2.20 -0.02"}}, "notes": ["No barrier was sought between the gas and its adsorbed state."], "run_times": ["a search for a fragment's poses with the learned potential PET-MAD (94 atoms): 505 s on 16 vCPUs (AMD EPYC).", "a search for a step's saddles with the learned potential PET-MAD (94 atoms): 2,461 s on 16 vCPUs (AMD EPYC).", "rev-vdW-DF2 search for a saddle and its ends in our DFT code, with the learned potential PET-MAD choosing the steps (94 atoms): 1,640 s on 16 vCPUs (Intel Xeon).", "rev-vdW-DF2 relaxation of a slab in our DFT code (84 atoms): 35 s on 16 vCPUs (AMD EPYC).", "rev-vdW-DF2 single point on a slab in our DFT code, with a search for lower electronic states, 3 runs (84 to 94 atoms): 18 to 445 s each on 16 vCPUs (AMD EPYC, Intel Xeon).", "r²SCAN+rVV10 single point on a slab in our DFT code, with a search for lower electronic states, 2 runs (84 to 94 atoms): 125 to 126 s each on 16 vCPUs (AMD EPYC).", "optB88-vdW single point on a slab in our DFT code, with a search for lower electronic states, 2 runs (84 to 94 atoms): 29 to 43 s each on 16 vCPUs (AMD EPYC).", "RPBE single point on a slab in our DFT code, with a search for lower electronic states, 2 runs (84 to 94 atoms): 28 to 167 s each on 16 vCPUs (AMD EPYC, Intel Xeon).", "searches for saddles and their ends with a learned potential, and not DFT (94 atoms): 37 s on one shared H100.", "rev-vdW-DF2 force constants of an adsorbate by finite differences in our DFT code, 2 runs (94 atoms): 997 to 1,008 s each on 16 vCPUs (AMD EPYC, Intel Xeon)."]}